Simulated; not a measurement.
{"formula": "Ag2Mo2O7", "space_group": "P-1", "property": "the electronic and static permittivities, Born charges and optical vibrations at Γ", "method": {"name": "the dielectric response, starting from the crystal as relaxed in LDA", "program": "our DFT code", "run_in": "LDA", "as_run": ["Our DFT code calculated the response to a field and the vibrations at Γ by perturbation theory in LDA, for the relaxed crystal. The k-mesh may be coarse for the vibrations. It wasn't refined further, since a small error in their forces would change the static permittivity by under 4%."], "by_quantity": ["birefringence: LDA, of the electrons alone, at long wavelengths; in size", "refractive index: LDA, of the electrons alone, at long wavelengths"], "in_general": "Perturbation theory gives the electronic permittivity and, except in most magnets, the Born charges. Where it can't take the ground state's functional, another stands in. Harmonic vibrations give the ions' part. Against measurements, r²SCAN's electronic permittivity was typically 5% off (HSE06's 2%), at worst 31% high or 66% low, and the top frequency 3%. Across 120 crystals, r²SCAN's static permittivity was typically 4% off below 20, and 21% above. Our DFT code gives the electrons' response and force constants. A repeat uses VASP. Our own scripts take slopes where runs give only forces or Berry phases, impose symmetry and sum rules, find the modes, and apply Gonze and Lee's formulas.", "caveats": ["In our tests r²SCAN's ε∞ was 7% above measurement in GaAs, but 29% in Cu₂O, whose band edge has d states."]}, "notes": ["Our DFT code calculated the response to a field and the vibrations at Γ by perturbation theory in LDA, for the relaxed crystal. The k-mesh may be coarse for the vibrations. It wasn't refined further, since a small error in their forces would change the static permittivity by under 4%."], "caution": "Some of these results are doubtful; see the notes after them.", "values": {"electronic_permittivity": 7.35, "static_permittivity": 19.1, "refractive_index": 2.711, "birefringence": 0.361, "lowest_optical_vibration_at_Γ_in_cm⁻¹": 42, "highest_vibration_at_Γ_without_the_longitudinal_shift_in_cm⁻¹": 897, "highest_vibration_at_Γ_with_the_longitudinal_shift_in_cm⁻¹": 913}, "structure": {"cell": {"a": 6.009, "b": 7.316, "c": 7.451, "alpha": 112.24, "beta": 92.14, "gamma": 113.68}, "sites": [["Ag", "2i", 0.1738, 0.1863, 0.2088], ["Ag", "2i", 0.2243, 0.7115, 0.5442], ["Mo", "2i", 0.2441, 0.7332, 0.0482], ["Mo", "2i", 0.334, 0.3227, 0.7447], ["O", "2i", 0.0752, 0.3739, 0.8877], ["O", "2i", 0.1329, 0.7421, 0.8307], ["O", "2i", 0.1659, 0.0405, 0.6586], ["O", "2i", 0.2622, 0.3892, 0.5555], ["O", "2i", 0.3486, 0.6489, 0.2708], ["O", "2i", 0.3835, 1.0106, 0.22], ["O", "2i", 0.4896, 0.3323, 0.0332]], "relaxed_in": "LDA", "starting_structure": "a measured one from the Crystallography Open Database"}, "notes_on_the_results": {"notes": ["Electronic permittivity ε∞, with the ions held: principal values of 6.31, 7.49 and 8.26, with a mean of 7.35. Well below the gap and above the vibrations, the mean gives a refractive index of 2.711, and the birefringence is 0.361. In LDA, whose gaps are usually too narrow, the least direct gap is only 1.42 eV, so the index and the figures that follow from it may be too large. In our tests r²SCAN's ε∞ was 7% above measurement in GaAs, but 29% in Cu₂O, whose band edge has d states.", "Born charges in e, as means over directions, with their range over an element's sites: Ag +1.17 to +1.23, Mo +5.72 to +6.16, O −2.92 to −1.42.", "Static permittivity, with the ions free and the cell held: principal values of 11.7, 16.9 and 28.5, with a mean of 19.1. Of the 11.7 that the ions add to the mean, 3.45 comes from the vibration at 61 cm⁻¹ (kinetic energy 60% Ag, 21% Mo and 19% O) and 1.21 from that at 544 cm⁻¹ (87% O and 13% Mo). The lowest vibration that adds 0.1 or more is at 47 cm⁻¹ (98% Ag), and adds 0.24. The polar vibrations' mean frequency, weighted by what each adds and taken over inverse squares, is 94 cm⁻¹.", "Optical vibrations at Γ, without the longitudinal shift, run from 42 to 897 cm⁻¹, and number 63. The lowest one's kinetic energy is 97% Ag, and the highest one's 90% O and 10% Mo. With the field that a long polar wave brings, the highest frequency in any direction is 913 cm⁻¹."], "on_the_method": {"caveats": ["In LDA, whose gaps are usually too narrow, the least direct gap is only 1.42 eV, so the index and the figures that follow from it may be too large."]}}, "run_times": {"this_calculation": ["Our DFT code, LDA DFPT Γ-point phonons, permittivity and Born charges with their ground state (22 atoms, 100 k-points, further k-points of its own for the field's response): 3.2 min on 16 vCPUs (Intel Xeon)."]}}